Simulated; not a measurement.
{"formula": "CuScW2O8", "space_group": "P-1", "property": "orbital make-up of the electronic states", "method": {"name": "r²SCAN, with Löwdin's projections of the states", "program": "our DFT code", "known_error": "In our tests on 61 crystals, our DFT code and VASP agreed within 0.05 eV on a centre and 1 point on a share nine times in ten, but another choice of orbitals often changes a share by 10 to 60% of itself, and typically moves a centre by 0.1 eV, or by 0.3 for an early metal's d and 0.7 for a metal's p."}, "notes": ["Our DFT code projects the states on free atoms' orbitals, made orthogonal by Löwdin's method, and our own script averages over energy, so counts and shares are approximate.", "A shell's centre is the mean energy of the middle 80% of its filled states, over all its element's atoms, and its marks are the means around their 10% and 90% points. Its count includes its share of the bonds, so a formally empty shell has one too.", "What a shell has below the lowest energy that is counted, as in the 2s bands of N, O and F, is left out, so its count can be short.", "Energies are from the valence-band top, and states are counted down to −12 eV. A shell may have gaps between its marks, so its centre is a mean and needn't be a level. Weight in a distant band can pull a mark far out, and the centre too.", "The shares of the highest filled and the lowest empty state are means over any states that are degenerate with them. Those within 0.3 eV can differ, since a flatter band nearby can outweigh that state.", "The rest of the states lies in shells that aren't named, such as most elements' outer s, or in no orbital, as between the atoms. Most metals' empty p shells aren't projected on, so their neighbours' counts and shares take in part of that weight.", "The d shell of Sc is wide enough to take in part of the neighbours' states, so its weight in the filled states can be too high.", "These states are calculated without spin–orbit coupling, which would split W 5d.", "The remaining notes are on the crystal's structure and ground state.", "r²SCAN binds monovalent Cu in oxides too weakly against divalent Cu and the metal, by about 0.1 eV for each Cu atom in our test against measurement. So it makes Cu₂O unstable against CuO and Cu, though the real one is stable.", "r²SCAN puts Cu's and Ag's filled d levels too high, so such a compound's gap is typically 0.8 to 1.5 eV too narrow, and can close."], "structure": {"cell": {"a": 4.983, "b": 5.815, "c": 5.874, "alpha": 69.3, "beta": 65.46, "gamma": 89.54}, "sites": [["Cu", "1a", 0, 0, 0], ["Sc", "1e", 0.5, 0.5, 0], ["W", "2i", 0.2581, 0.8197, 0.4863], ["O", "2i", 0.1678, 0.1767, 0.2967], ["O", "2i", 0.2521, 0.6954, 0.251], ["O", "2i", 0.2784, 0.5617, 0.7531], ["O", "2i", 0.343, 0.0324, 0.7026]], "relaxed_in": "r²SCAN", "starting_structure": "a calculated one from the Alexandria database"}, "values": {"filled_shells": {"Cu 3d": {"electrons_per_atom": 9.6, "centre_eV": -0.9, "lower_mark_eV": -2.9, "upper_mark_eV": -0.4}, "Sc 3d": {"electrons_per_atom": 1.1, "centre_eV": -5.51, "lower_mark_eV": -7.5, "upper_mark_eV": -3.5}, "W 5d": {"electrons_per_atom": 3.1, "centre_eV": -6.6, "lower_mark_eV": -8.0, "upper_mark_eV": -3.9}, "O 2p": {"electrons_per_atom": 4.9, "centre_eV": -5.08, "lower_mark_eV": -7.6, "upper_mark_eV": -3.3}}, "shares_within_0.3_eV_of_the_valence_band_top_percent": {"Cu 3d": 68, "O 2p": 14, "W 5d": 5, "Sc 3d": 1, "the rest": 12}, "shares_within_0.3_eV_of_the_conduction_band_bottom_percent": {"W 5d": 58, "Sc 3d": 19, "O 2p": 17, "Cu 3d": 1, "the rest": 4}, "shares_of_the_highest_filled_state_percent": {"Cu 3d": 64, "O 2p": 21, "W 5d": 2, "the rest": 13}, "shares_of_the_lowest_empty_state_percent": {"W 5d": 63, "Sc 3d": 17, "O 2p": 17, "the rest": 4}}, "ground_state": {"method": "r²SCAN", "program": "our DFT code", "energy_above_hull_meV_per_atom": 28, "magnetic_order": "none"}, "notes_on_the_results": {"notes": ["The remaining notes are on the crystal's structure and ground state.", "Another structure of this formula, one from the Materials Project in space group C2/c, lies 26 meV per atom below the crystal."]}, "run_times": {"this_property": ["Our DFT code, r²SCAN single point with density of states (12 atoms, 150 k-points, 1,573-point k-mesh for the density of states): 47 s on 16 vCPUs (AMD EPYC)."]}}